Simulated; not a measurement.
{"formula": "Ag2Zr(SeO3)2F2", "space_group": "Cmce", "property": "surface energy and band edges", "of": {"face": "(0 2 1)", "termination": "half a plane of Ag2Se4, with O at 0.32 Å beneath it as cut"}, "method": {"name": "r²SCAN on a slab, with HSE06 for the band edges that are marked so", "program": "dft", "known_error": "In our tests on ten faces, ionisation energies were on average 0.4 eV off in HSE06 and 0.8 in r²SCAN, and up to 1.1 and 1.7 too low (MgO), and seven faces' affinities 0.3 and 0.4 eV off on average, and up to 0.9 and 1.2; the surface energy is untested."}, "notes": ["The band edges are the crystal's own, and leave out the face's states in the gap.", "The cut leaves half of one plane on each side, and a face that ends in a whole plane can have very different values.", "The slab is bare and stoichiometric. A learned potential (PET-OMat) chose its cut and starting positions, from which r²SCAN relaxed it, with its middle held. A reconstruction may have been missed.", "The remaining notes are on the crystal's structure and ground state.", "r²SCAN puts Cu's and Ag's filled d levels too high, so such a compound's gap is typically 0.8 to 1.5 eV too narrow, and can close."], "caution": "Some of these results are doubtful; see the notes after them.", "structure": {"cell": {"a": 7.404, "b": 31.432, "c": 6.29}, "sites": [["Ag", "8d", 0.2204, 0, 0], ["Ag", "8e", 0.25, 0.2328, 0.25], ["Zr", "8e", 0.25, 0.1193, 0.25], ["Se", "8f", 0, 0.0756, 0.6623], ["Se", "8f", 0, 0.182, 0.8721], ["O", "8f", 0, 0.0243, 0.7364], ["O", "8f", 0, 0.2353, 0.9161], ["O", "16g", 0.183, 0.0741, 0.491], ["O", "16g", 0.1823, 0.1685, 0.0259], ["F", "8f", 0, 0.0933, 0.1215], ["F", "8f", 0, 0.1453, 0.3869]], "relaxed_in": "r²SCAN", "starting_structure": "a measured one from the Crystallography Open Database", "slab": {"atoms": 156, "thickness_A": 17.5, "surface_cell": {"a": 7.4, "b": 17.33, "gamma": 77.7}}}, "values": {"surface_energy_J_per_m2": 0.61, "ionisation_energy_eV": 5.85, "electron_affinity_eV": 3.32, "ionisation_energy_hse06_eV": 6.67, "electron_affinity_hse06_eV": 2.91, "gap_at_face_eV": 0.42, "filled_surface_states_above_valence_top_eV": 0.65, "empty_surface_states_below_conduction_bottom_eV": 1.47, "tensile_surface_stress_averaged_over_directions_N_per_m": 0.5, "outer_atoms_move_out_from_slab_middle_A": {"Se": {"least": -0.58, "greatest": -0.35}, "Ag": -1.45}}, "ground_state": {"method": "r²SCAN", "program": "dft", "energy_above_hull_meV_per_atom": 0, "magnetic_order": "none"}, "notes_on_the_results": {"notes": ["Relaxing forms new Se–O bonds of 1.67 Å in place of severed ones.", "It moves Ag atoms by up to 1.8 Å, so the values are of a face that has rearranged, and may no longer end as it was cut.", "The face's states suggest that broken Se–O bonds are left dangling, and a face that rebonds can have a far lower energy and other band edges.", "The cut breaks 4.8 Ag–O (2.44 to 2.66 Å) and 3.2 Se–O (1.68 to 1.70 Å) bonds per nm², besides 3.2 Ag–O (2.80 Å) contacts, for the two new faces together.", "Another cut of this face, which the learned potential puts about as low or lower, wasn't calculated to the end or failed a check."]}, "run_times": {"this_property": ["The learned potential PET-OMat, first guess at the structure, which DFT may not use (52 atoms): 18 s on 4 vCPUs (AMD EPYC).", "The learned potential PET-OMat, screening and relaxations of candidate slabs, 6 runs: from 10 s (at most 128 atoms) to 25 min (at most 200 atoms, 8 faces) on 16 vCPUs (AMD EPYC), summing to 59 min.", "r²SCAN relaxation in a fixed cell, 6 runs (cell with vacuum): from 16 s (52 atoms, 9 k-points, 7 steps) to 6.5 min (156 atoms, 6 k-points, 8 steps) on 16 vCPUs, summing to 19 min.", "r²SCAN single point, 22 runs: from 17 s (52 atoms, 36 k-points) to 31 min (156 atoms, 32 k-points, cell with vacuum) on 16 vCPUs, summing to 2.0 h.", "r²SCAN single point (52 atoms, 4 k-points, cell with vacuum): 50 s on 4 vCPUs (Intel Xeon).", "r²SCAN single point, 2 runs (260 atoms, 24 k-points, cell with vacuum): 39 to 43 min each on 32 vCPUs (Intel Xeon).", "r²SCAN single point with band energies, 3 runs (cell with vacuum): from 59 s (104 atoms, 12 k-points, bands at 16 k-points) to 18 min (260 atoms, 6 k-points, bands at 14 k-points) on 16 vCPUs, summing to 30 min.", "r²SCAN single point with band energies (52 atoms, 12 k-points, bands at 1 k-point): 43 s on 4 vCPUs (Intel Xeon).", "HSE06 single point (52 atoms, 12 k-points): 47 s on 32 vCPUs (Intel Xeon).", "HSE06 single point, 3 runs (cell with vacuum): from 96 s (52 atoms, 4 k-points) to 12 min (156 atoms, 2 k-points) on 16 vCPUs (Intel Xeon), summing to 25 min.", "Together these used 111 vCPU-hours.", "These runs were for 7 cuts of its faces together."]}}